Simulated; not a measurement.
{"formula": "Zr5ZnSb2", "space_group": "I4/mcm", "property": "electric field gradients and quadrupole couplings", "method": {"name": "r²SCAN", "program": "dft", "known_error": "In our tests on 74 crystals, 83 quadrupole couplings of various elements lay typically 10% from the measured ones, and within 25% four times in five, though small ones can be far off."}, "notes": ["The gradients are for atoms at rest. Vzz is the tensor's principal value of largest size. A coupling is the size of eQVzz/h, for the isotope's tabulated quadrupole moment Q (Stone, IAEA, INDC(NDS)-0833, 2021). A site's number counts its element's sites in the structure's order.", "Spin–orbit coupling is left out, which can move the gradients at and beside Sb. In our tests it moved some heavy elements' by next to nothing, and Bi's in Bi₂Se₃ by over half."], "caution": "Some of these results are doubtful; see the notes after them.", "structure": {"cell": {"a": 11.105, "c": 5.547}, "sites": [["Zr", "4b", 0, 0.5, 0.25], ["Zr", "16k", 0.0764, 0.2142, 0], ["Zn", "4a", 0, 0, 0.25], ["Sb", "8h", 0.1633, 0.6633, 0]], "relaxed_in": "r²SCAN", "starting_structure": "a guess, made by putting other elements into another crystal's structure, and relaxing or resizing it with learned potentials"}, "values": {"sites": {"Zr1": {"Vzz_1e21_V_per_m2": 6.55, "asymmetry": 0.0, "isotope": "91Zr", "quadrupole_coupling_size_MHz": 27.9, "highest_NQR_line_MHz": 8.37}, "Zr2": {"Vzz_1e21_V_per_m2": -3.51, "asymmetry": 0.97, "isotope": "91Zr", "quadrupole_coupling_size_MHz": 14.9, "highest_NQR_line_MHz": 3.97}, "Zn": {"Vzz_1e21_V_per_m2": 4.15, "asymmetry": 0.0, "isotope": "67Zn", "quadrupole_coupling_size_MHz": 12.2, "highest_NQR_line_MHz": 3.67}, "Sb": {"Vzz_1e21_V_per_m2": 12.1, "asymmetry": 0.93, "Vzz_axis": "along c", "isotope": "121Sb", "quadrupole_coupling_size_MHz": 159, "highest_NQR_line_MHz": 42.6}}}, "ground_state": {"method": "r²SCAN", "program": "dft", "energy_above_hull_meV_per_atom": 0, "magnetic_order": "none"}, "notes_on_the_results": {"notes": ["By Löwdin's projections, Sb's p orbital along the axis of Vzz holds 1.23 electrons, and the two across it 1.27 each on average. These counts move charge from anions to cations, so they compare only between sites with like neighbours, and to about 0.03 electron. In our tests an imbalance of under 0.2 electron followed the gradient poorly.", "At Zr1, Zr2 and Zn, a coarser mesh of k-points may change the gradient by up to a quarter, or by 0.04 × 10²¹ V/m² where it is small.", "Where the asymmetry is near 1, Vzz's sign and axis say little."]}, "run_times": {"this_property": ["r²SCAN single point with electric field gradients, 2 runs (16 atoms): 14 s (320 k-points) and 18 s (648 k-points) on 16 vCPUs (AMD EPYC).", "r²SCAN single point (16 atoms, 320 k-points): 18 s on 16 vCPUs (AMD EPYC).", "Together these used 13 vCPU-minutes."]}}